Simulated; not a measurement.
{"material": "amorphous SiO₂/largely crystalline HfO₂ with an oxide layer of 75% Zr and 25% Sr", "family": "dipole layers between amorphous silica and largely crystalline hafnia", "design": {"dopant": "Sr", "codopant": "Zr", "share": 75}, "added_cations_1e14_per_cm2": {"Sr": 1.81, "Zr": 5.44}, "method": "Learned potentials made this structure. NEP89 quenched the two films, and PET-MAD relaxed them, and then, with every mass set to 25 u, melted the middle of the stack at 5000 K, held it at 3200 K for 4.5 ps, cooled it to 1400 K in 9 ps and then to 100 K, and relaxed it. r²SCAN at 500 eV (PAW, Γ point, dipole correction) then relaxed it for up to 12 steps, towards 0.12 eV/Å. Atoms tagged 0 stayed where the potentials put them, and those tagged 2 moved as one body. The undoped stacks' and crystalline oxides' values were calculated beforehand in the DFT code, with the same PAW files. A threshold shift is the vacuum step of a blank, which is the same stack with a layer of HfO₂, less this stack's.", "check_against_measurements": "This method missed its check: for six elements, differences between mean shifts were 0.32 V off, where 0.25 was allowed and predicting no change gives 0.44. That supports a large change's direction, and not its size. The other quantities are unchecked. Measured with Sr alone, in other stacks: the most negative of five caps of unknown dose (Kirsch et al., Applied Physics Letters, 2008), whose shifts were 0.25 to 0.6 V in size (Sivasubramani et al., VLSI Symposium 2007). No measured shift was compared for Zr.", "limits": "There is no silicon channel, gate metal or fixed charge, and the layer was put at the interface by hand. The potentials have no explicit long-range electrostatics. PET-MAD's energies favour large dipoles more than r²SCAN's do, so it probably exaggerates differences between layers. The slab's free faces can set its gap. The melt's height is fixed by an assumed volume for each oxide, which the added thickness mostly repeats.", "note": "This is one small glass. Its step scatters from glass to glass by 0.6 to 1.2 V, depending on the layer, so only the mean of many is a prediction. A state's shares are as the DFT code divides it among the atoms, and another division would give other shares.", "zero_of_the_shifts": "The blank only adds HfO₂ to HfO₂, which should shift nothing, yet its vacuum step lies 0.26 ± 0.05 V from that of the stack with no layer, for an unknown cause. So the zero of these shifts is unsure by about that much, and those from the blank were mostly more negative than the measured ones.", "threshold_shift_of_all_cells_V": {"mean": -0.429, "standard_error": 0.064, "cells": 127, "mean_from_the_stack_with_no_layer": -0.161}, "r2SCAN": {"vacuum_step_hafnia_less_silica_eV": -0.324, "slab_gap_eV": 3.816, "highest_filled_state_shares": {"O": 0.93, "Si": 0.0, "Hf": 0.07, "Zr": 0.0, "Sr": 0.0}, "lowest_empty_state_shares": {"O": 0.41, "Si": 0.02, "Hf": 0.16, "Zr": 0.36, "Sr": 0.05}, "threshold_shift_V": -1.501, "largest_force_left_eV_per_angstrom": 0.079, "dopants": {"Sr": {"effective_coordination_number": 4.48, "oxygen_bond_angstrom": 2.48, "share_of_its_oxygens_on_Si": 0.44, "share_of_its_oxygens_on_Hf": 0.44}, "Zr": {"effective_coordination_number": 5.22, "oxygen_bond_angstrom": 2.081, "share_of_its_oxygens_on_Si": 0.32, "share_of_its_oxygens_on_Hf": 0.52}}, "Si_O_Si_bridges": 44, "oxygens_on_one_Si": 8, "O_O_bonds": 0}, "structure_from_the_learned_potentials": {"cell_angstrom": [10.5, 10.5, 29.0], "elements": "O Si O O O O O O Si Si O O O Si O O O Si O O Si O O O Si Si O Si Si Si Si O O O O O O Si Si O Si O Si O O O O O Si Si O O O Si O O O Si O O Si O Si O O Si Si O O O O O Hf O O O Hf O O O O O O O O O Hf O Hf O O O O O O O Hf O O O O O Hf O Hf O O O Hf O Hf Hf Hf O O O Hf O Hf Hf O O O Hf Hf O Hf O Hf O O Hf O O O Hf O Hf Hf Hf O Hf O O O O O O O O Zr Zr Zr Sr O O O O O Zr Zr O O O Sr Zr", "tags": "1100001100011111010100011011000110001000100101011100010010010101011010002121112222112222121221221112211112122222121211112112212221221111121221111111111111111111111111", "positions_angstrom": [[0.755, 4.098, 11.805], [0.766, 1.066, 9.261], [7.84, 9.416, 5.719], [8.157, 5.403, 7.509], [1.144, 0.239, 5.966], [3.814, 4.537, 5.707], [6.349, 8.912, 10.422], [6.769, 0.895, 9.728], [5.002, 1.686, 6.242], [2.759, 5.348, 6.669], [5.724, 2.92, 5.496], [6.103, 4.58, 12.211], [1.666, 10.484, 10.101], [7.152, 0.721, 13.385], [5.188, 5.781, 10.1], [5.813, 7.219, 12.302], [7.448, 3.324, 9.017], [9.935, 5.05, 11.485], [1.737, 1.59, 8.088], [4.303, 0.022, 9.89], [8.158, 5.497, 5.881], [0.932, 2.723, 5.768], [3.029, 6.828, 6.088], [9.332, 4.898, 9.95], [9.793, 8.106, 11.776], [9.995, 9.21, 8.772], [9.889, 8.651, 10.26], [1.068, 2.506, 11.618], [6.322, 9.556, 6.285], [4.019, 7.942, 6.703], [8.679, 4.283, 8.559], [3.706, 5.684, 12.41], [10.491, 6.602, 11.706], [1.177, 5.092, 6.568], [6.14, 9.698, 7.903], [0.122, 8.522, 5.723], [8.824, 4.792, 12.623], [4.744, 5.787, 8.565], [5.435, 4.437, 5.95], [9.903, 0.354, 8.821], [5.126, 5.855, 11.723], [5.652, 0.36, 5.625], [0.051, 3.935, 6.346], [0.794, 1.58, 12.908], [9.838, 3.474, 7.741], [5.248, 2.88, 10.403], [8.956, 8.503, 7.759], [2.663, 1.99, 11.29], [3.033, 0.379, 10.86], [6.207, 2.311, 9.18], [4.578, 7.365, 8.14], [5.369, 8.294, 5.872], [9.338, 4.465, 5.392], [6.708, 8.551, 11.955], [8.583, 6.984, 5.481], [2.973, 9.179, 6.613], [0.262, 2.218, 10.256], [1.333, 9.26, 6.57], [5.412, 1.902, 7.787], [4.229, 3.002, 13.072], [9.041, 8.372, 6.137], [6.402, 9.788, 12.963], [1.845, 1.586, 6.468], [8.22, 8.017, 12.107], [5.596, 4.886, 7.512], [5.474, 3.029, 12.024], [5.845, 10.095, 9.45], [3.397, 1.702, 6.059], [3.156, 10.175, 12.305], [3.217, 5.222, 8.252], [0.969, 8.95, 8.126], [6.674, 5.241, 5.252], [6.603, 7.744, 23.322], [2.301, 2.994, 14.974], [0.059, 6.006, 23.696], [4.395, 0.213, 17.805], [7.896, 7.645, 19.713], [2.691, 2.534, 17.776], [2.501, 9.502, 23.743], [5.306, 9.493, 23.692], [2.82, 4.246, 21.919], [0.1, 4.257, 21.732], [5.292, 4.25, 18.642], [3.495, 5.985, 20.089], [2.502, 5.996, 23.737], [8.076, 0.747, 21.931], [6.602, 0.745, 23.319], [7.748, 9.498, 23.748], [10.025, 4.206, 19.381], [0.107, 0.748, 21.735], [1.348, 4.966, 18.855], [0.052, 2.509, 23.686], [2.826, 0.747, 21.928], [4.294, 0.557, 14.796], [5.357, 7.738, 21.734], [8.078, 7.751, 21.938], [3.244, 4.229, 18.902], [6.697, 2.334, 20.271], [8.119, 4.129, 18.396], [5.349, 4.243, 21.726], [2.496, 2.501, 23.738], [1.302, 0.379, 18.058], [8.508, 2.584, 16.85], [9.089, 9.547, 19.999], [5.504, 1.181, 16.245], [0.108, 7.763, 21.743], [9.209, 5.97, 20.098], [8.072, 4.253, 21.926], [3.94, 5.996, 22.209], [7.743, 2.498, 23.737], [9.19, 6.001, 22.222], [1.352, 4.25, 23.315], [10.133, 9.595, 18.119], [5.355, 0.74, 21.731], [3.533, 2.536, 20.084], [5.305, 5.989, 23.688], [7.73, 0.86, 19.557], [6.61, 9.32, 19.295], [2.522, 7.726, 19.719], [5.686, 4.901, 16.758], [5.301, 2.496, 23.684], [3.63, 5.084, 16.84], [9.096, 0.823, 18.026], [1.358, 7.751, 23.326], [1.353, 0.75, 23.32], [7.65, 4.154, 15.707], [3.942, 9.497, 22.214], [7.748, 5.994, 23.746], [9.186, 2.502, 22.212], [10.362, 3.282, 17.473], [0.058, 9.509, 23.706], [3.936, 2.497, 22.208], [3.498, 7.765, 17.981], [6.254, 9.511, 16.37], [8.689, 0.455, 13.04], [5.223, 8.758, 17.942], [1.59, 0.419, 15.107], [6.598, 4.246, 23.314], [3.008, 0.855, 19.08], [9.194, 9.502, 22.226], [2.826, 7.749, 21.93], [6.773, 4.27, 19.964], [6.881, 1.668, 17.723], [6.573, 6.291, 19.917], [9.826, 1.751, 15.497], [8.787, 7.904, 17.893], [0.903, 8.101, 18.664], [7.076, 1.156, 14.941], [9.316, 2.477, 20.131], [6.562, 1.948, 12.486], [7.44, 5.201, 14.032], [10.219, 0.126, 14.263], [3.532, 4.655, 14.534], [2.336, 7.673, 12.84], [2.251, 6.098, 14.622], [5.462, 5.456, 14.74], [8.061, 6.908, 14.728], [3.407, 9.508, 20.04], [5.12, 3.108, 15.999], [1.23, 2.01, 16.48], [2.926, 1.321, 13.727], [6.27, 7.035, 17.166], [0.132, 8.909, 12.905], [9.598, 9.402, 15.959], [1.554, 6.47, 16.842], [7.783, 8.207, 16.173]]}, "structure_after_r2SCAN": {"cell_angstrom": [10.5, 10.5, 29.0], "elements": "O Si O O O O O O Si Si O O O Si O O O Si O O Si O O O Si Si O Si Si Si Si O O O O O O Si Si O Si O Si O O O O O Si Si O O O Si O O O Si O O Si O Si O O Si Si O O O O O Hf O O O Hf O O O O O O O O O Hf O Hf O O O O O O O Hf O O O O O Hf O Hf O O O Hf O Hf Hf Hf O O O Hf O Hf Hf O O O Hf Hf O Hf O Hf O O Hf O O O Hf O Hf Hf Hf O Hf O O O O O O O O Zr Zr Zr Sr O O O O O Zr Zr O O O Sr Zr", "tags": "1100001100011111010100011011000110001000100101011100010010010101011010002121112222112222121221221112211112122222121211112112212221221111121221111111111111111111111111", "positions_angstrom": [[0.958, 4.13, 11.658], [0.777, 1.048, 9.265], [7.84, 9.416, 5.719], [8.157, 5.403, 7.509], [1.144, 0.239, 5.966], [3.814, 4.537, 5.707], [6.441, 8.888, 10.38], [6.819, 0.882, 9.694], [5.002, 1.686, 6.242], [2.759, 5.348, 6.669], [5.724, 2.92, 5.496], [6.27, 4.56, 12.103], [1.696, 10.462, 10.074], [7.379, 0.718, 13.234], [5.269, 5.788, 10.061], [5.902, 7.211, 12.25], [7.448, 3.324, 9.017], [10.087, 5.013, 11.394], [1.737, 1.59, 8.088], [4.349, -0.017, 9.815], [8.158, 5.497, 5.881], [0.932, 2.723, 5.768], [3.029, 6.828, 6.088], [9.392, 4.904, 9.9], [9.893, 8.056, 11.736], [9.995, 9.21, 8.772], [9.926, 8.636, 10.238], [1.232, 2.527, 11.54], [6.322, 9.556, 6.285], [4.019, 7.942, 6.703], [8.679, 4.283, 8.559], [3.848, 5.596, 12.353], [10.606, 6.568, 11.621], [1.177, 5.092, 6.568], [6.14, 9.698, 7.903], [0.122, 8.522, 5.723], [9.022, 4.669, 12.538], [4.744, 5.787, 8.565], [5.435, 4.437, 5.95], [9.903, 0.354, 8.821], [5.256, 5.825, 11.684], [5.652, 0.36, 5.625], [0.051, 3.935, 6.346], [0.99, 1.622, 12.839], [9.838, 3.474, 7.741], [5.282, 2.865, 10.36], [8.956, 8.503, 7.759], [2.785, 1.983, 11.137], [3.089, 0.362, 10.783], [6.231, 2.289, 9.157], [4.578, 7.365, 8.14], [5.369, 8.294, 5.872], [9.338, 4.465, 5.392], [6.827, 8.518, 11.905], [8.583, 6.984, 5.481], [2.973, 9.179, 6.613], [0.306, 2.203, 10.261], [1.333, 9.26, 6.57], [5.412, 1.902, 7.787], [4.394, 2.952, 12.99], [9.041, 8.372, 6.137], [6.592, 9.783, 12.887], [1.845, 1.586, 6.468], [8.316, 7.923, 12.043], [5.596, 4.886, 7.512], [5.626, 3.01, 11.952], [5.899, 10.078, 9.446], [3.397, 1.702, 6.059], [3.255, 10.15, 12.215], [3.217, 5.222, 8.252], [0.969, 8.95, 8.126], [6.674, 5.241, 5.252], [7.045, 7.694, 23.065], [2.54, 2.904, 14.906], [0.501, 5.955, 23.438], [4.699, 0.234, 17.643], [8.237, 7.594, 19.497], [2.952, 2.478, 17.652], [2.943, 9.451, 23.486], [5.748, 9.443, 23.435], [3.262, 4.196, 21.662], [0.542, 4.207, 21.475], [5.652, 4.203, 18.434], [3.886, 5.95, 19.84], [2.944, 5.946, 23.479], [8.517, 0.697, 21.674], [7.043, 0.694, 23.062], [8.189, 9.448, 23.491], [10.399, 4.166, 19.168], [0.548, 0.698, 21.478], [1.712, 4.935, 18.681], [0.494, 2.458, 23.429], [3.267, 0.696, 21.67], [4.541, 0.519, 14.686], [5.798, 7.688, 21.476], [8.52, 7.701, 21.68], [3.603, 4.179, 18.701], [7.119, 2.299, 20.08], [8.495, 4.1, 18.187], [5.791, 4.193, 21.469], [2.937, 2.45, 23.48], [1.621, 0.312, 17.901], [8.796, 2.577, 16.669], [9.469, 9.499, 19.764], [5.776, 1.212, 16.093], [0.55, 7.712, 21.486], [9.584, 5.937, 19.853], [8.514, 4.202, 21.668], [4.382, 5.945, 21.952], [8.185, 2.448, 23.48], [9.632, 5.951, 21.964], [1.794, 4.2, 23.058], [10.448, 9.536, 17.91], [5.797, 0.69, 21.474], [3.975, 2.486, 19.857], [5.747, 5.939, 23.43], [8.088, 0.804, 19.349], [6.974, 9.294, 19.081], [2.88, 7.67, 19.494], [5.986, 4.947, 16.598], [5.742, 2.446, 23.427], [3.91, 5.046, 16.698], [9.433, 0.791, 17.798], [1.8, 7.701, 23.068], [1.794, 0.7, 23.063], [7.866, 4.16, 15.577], [4.383, 9.447, 21.957], [8.19, 5.944, 23.489], [9.627, 2.451, 21.955], [10.686, 3.272, 17.264], [0.499, 9.459, 23.449], [4.378, 2.447, 21.95], [3.812, 7.725, 17.739], [6.528, 9.504, 16.197], [8.897, 0.437, 12.829], [5.501, 8.786, 17.782], [1.802, 0.32, 14.965], [7.04, 4.195, 23.057], [3.322, 0.817, 18.944], [9.636, 9.451, 21.969], [3.268, 7.699, 21.673], [7.155, 4.223, 19.739], [7.198, 1.647, 17.533], [6.932, 6.235, 19.676], [10.087, 1.748, 15.316], [9.113, 7.844, 17.668], [1.243, 8.078, 18.463], [7.345, 1.179, 14.779], [9.734, 2.421, 19.883], [6.74, 1.934, 12.348], [7.636, 5.18, 13.898], [10.416, 0.132, 14.108], [3.758, 4.559, 14.485], [2.442, 7.555, 12.77], [2.428, 5.976, 14.521], [5.676, 5.457, 14.592], [8.295, 6.878, 14.553], [3.86, 9.426, 19.781], [5.355, 3.117, 15.802], [1.475, 1.912, 16.392], [3.136, 1.251, 13.661], [6.555, 7.025, 16.989], [0.271, 8.846, 12.827], [9.836, 9.391, 15.753], [1.784, 6.408, 16.702], [8.045, 8.198, 15.986]]}, "run_times": ["melt and quench of 2 cells with the learned potential PET-MAD, 64 runs (166 atoms): 2,000 to 5,212 s each on 4 vCPUs (AMD EPYC, Intel Xeon).", "r²SCAN relaxation, 128 runs (166 atoms): 101 to 847 s each on 16 vCPUs (AMD EPYC, Intel Xeon).", "HSE06 single point, 4 runs (166 atoms): 490 to 643 s each on 16 vCPUs (AMD EPYC)."]}